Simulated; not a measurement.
{"fragment": "HI", "formula": "HI", "covered_by": "I*, 8 in the cell, or 6.5 a nm²", "face": "tetragonal MoSi₂(112)", "about": "Part of a network of reactions for the thermal atomic layer deposition of MoSi2 on itself. The slab was cut from the crystal at rev-vdW-DF2's lattice (a = 3.215, c = 7.867 Å), and is 8.3 Å thick, with its lowest 57% of atoms held and Si outermost. In rev-vdW-DF2 it had the lowest surface energy of 19 endings of 9 low-index faces that aren't polar, each in its smallest cell, at chemical potentials midway between those of the film's equilibria with its two neighbouring solids. In rev-vdW-DF2's tests of this slab with Cl, CO and an adatom, a finer k-mesh than the energies' moved an energy of adsorption by up to 0.02 eV (1.8%), a wider cell (where the site was the same) by 0.03 eV (2.3%), and more held layers by 0.09 eV (7.4%), where the percentages are of those energies' mean size. Its outer atoms shift off their symmetric places, in patterns that lie within 0.02 eV a cell of one another. The film is taken to be this form of the crystal, though it may grow in another, or be amorphous.", "method": "Plane-wave PAW DFT in our DFT code. rev-vdW-DF2 made the structures and vibrations, from starts that learned potentials proposed, and r²SCAN+rVV10, optB88-vdW and RPBE are single points on those structures. optB88-vdW is close kin to rev-vdW-DF2, so their agreement shows little. RPBE has no dispersion, so it binds large fragments too weakly, to the slab and to each other. A star marks what is adsorbed. Energies are electronic, with no zero-point energy unless they say so. PET-MAD ran with D3 dispersion. The slab is Mo24Si60, with its lowest 48 atoms held, in a cell of 1.24 nm² by 27.5 Å, with a dipole correction. Its k-mesh is 2×2 shifted for structures and 3×3 for energies, which are extrapolated from a Gaussian smearing of 0.2 eV. Each energy had a search for lower electronic states. rev-vdW-DF2's also tested for a magnet, and the other methods have spin only where it found one. In a bond or a structure the slab's atoms are marked (s) and the layer's (l), and z is from the slab's highest atom under the layer alone. Atoms count as bonded within 1.22 times the sum of their covalent radii plus 0.1 Å, and hollows of different stacking aren't told apart. Wavenumbers are with the slab held still, so by the reduced mass the stretch of a bond to one of its atoms is too low, by up to about half where that atom is much the lighter. The layer is held still too, so the stretch of a heavy atom's bond to one of its light atoms can be several times too low. The layer's copies are spectators, and whatever the equation names is added to them. Every structure has that same count, which stay whole on the slab but are arranged anew, and its energy is taken against the layer alone, as its own search arranged it, which needn't be the lowest way. What is added can squeeze the spectators into the rest of a small cell, which can cost more than on a wide face at this coverage. Only a metal atom that is added, bare or in a complex, may bond to spectators, and not if one of its ligands is their like. Any other bond to one counts as another species, and so as another step. Whether such a layer would form, or last at a process's temperature, isn't tested here.", "the_layer_alone_in_rev-vdW-DF2": {"copies_by_their_bonds": {"I to 1 Si": 6, "I to 1 Mo and 1 Si": 2}, "it_rebuilds_the_face": "It moves atoms of the slab by up to about 0.9 Å."}, "known_errors": ["Against 9 binding energies of H, O and small molecules on Ru, Rh and Ir, derived from measurements, the mean absolute error was 0.33 eV (29% of the mean size) in rev-vdW-DF2, 0.49 (43%) in r²SCAN+rVV10, 0.33 (29%) in optB88-vdW and 0.29 (25%) in RPBE. In rev-vdW-DF2, all of them were too strong. RPBE's error is mostly that of NH₃ and two alkanes, which it binds too weakly or not at all. In rev-vdW-DF2, 7 differences between them of over 0.2 eV (0.61 on average) were 25% off, and 100% had the right sign. So rev-vdW-DF2 missed our pass mark (0.2 eV and 25%, with differences under 50% off and 85% right in sign). Trends between faces are barely tested. No measured case had a halogen, a precursor or a large ligand, or was on Mo or a compound.", "That check is of clean faces. Among spectators only two values were checked, water's binding among O on Ru and CO's barrier to burning among O on Rh (with 0.44 of a layer, against the measured 0.5), and the mean absolute error was 0.18 eV (20% of the mean size) in rev-vdW-DF2, 0.33 (37%) in r²SCAN+rVV10, 0.18 (21%) in optB88-vdW and 0.27 (30%) in RPBE. These are too few for a pass.", "A lower arrangement may exist. A fragment that is no step's reactant has seldom had such a start.", "Of 161 random states and tops on covered faces, a search twice as long from another seed found one lower by over 0.1 eV for 29 (18%), by 1.12 eV at most, and only a higher one for 25. It found one for 1 of the 2 that had none.", "In 14 random cases with no spin in the narrower cells, VASP's r²SCAN+rVV10 gave the saddles' heights over their two ends within 0.008 eV of this program's on average (1.0% of their mean size), and 0.04 eV at worst."], "search": "The learned potential PET-MAD relaxed 124 starts, and then 64 changes to the lowest. One more had DFT's state on the clean face, held while the spectators settled. Some were set aside, as it broke up (16 starts); it bonded to a spectator (13 starts); a spectator rose out of contact with the slab (5 starts); one of the slab's atoms left its site (2 starts). Another learned potential relaxed the lowest again. DFT relaxed 6 of the proposed structures.", "reaction": "HI(g) → HI*", "its_energy_eV": {"covered": {"rev-vdW-DF2": -0.28, "r²SCAN+rVV10": -0.31, "optB88-vdW": -0.34, "RPBE": 0.07, "range": "0.41 eV, 164% of their mean size (0.06 eV without RPBE)", "signs": "differ, but only by RPBE's"}, "clean": {"rev-vdW-DF2": -0.33, "r²SCAN+rVV10": -0.34, "optB88-vdW": -0.37, "RPBE": 0.06}}, "rise_from_the_clean_face_eV": {"rev-vdW-DF2": 0.05, "r²SCAN+rVV10": 0.03, "optB88-vdW": 0.03, "RPBE": 0.01, "range": "0.04 eV, of values near zero (0.02 eV without RPBE)", "signs": "too near zero to tell"}, "in_rev-vdW-DF2": {"bonded": "it lies clear of the slab", "bonded_on_the_clean_face": "no bond to the slab", "bonds_to_the_slab_Å": "none, and the nearest contact is 4.36 Å", "own_bonds_Å": {"I1–H2": 1.65}, "bader_charge_e": -0.03, "bader_charges_e": {"I1": 0.0, "H2": -0.03}, "work_function_eV": {"the_layer_alone": 5.12, "with_it": 5.26}, "wavenumbers_cm-1": "18 24 31 221 265 2031", "to_the_nearest_spectators_Å": ["H2–I(l) 2.74", "I1–I(l) 4.17", "I1–I(l) 4.32"], "structure_Å": "I1 0.00 0.00 5.01; H2 0.50 -1.05 3.85; I(l) 1.29 -3.23 2.40; I(l) -1.69 1.32 1.43; I(l) -2.52 -2.46 2.50"}, "doubts": ["Some of these results are doubtful; see the notes after them."], "notes_on_the_results": {"doubts": ["HI*, with the layer, moves an atom of the slab by about 0.89 Å, so it doesn't simply lie on the face as that was cut.", "In rev-vdW-DF2 4 of 5 starts of HI* on the clean face didn't stay as they were. The lowest of those became H* + I*, 1.69 eV below the given state, which may be short-lived."]}, "run_times": ["a search for a fragment's layers with the learned potential PET-MAD (102 atoms): 2,400 s on 16 vCPUs (AMD EPYC).", "anneals by molecular dynamics, and relaxations with a learned potential, and not DFT (92 atoms): 99 s on one shared H100.", "relaxations with a learned potential, and not DFT, 2 runs (92 to 94 atoms): 1 to 2 s each on one shared H100.", "rev-vdW-DF2 relaxation of a slab in our DFT code, 10 runs (92 to 94 atoms): 79 to 257 s each on 16 vCPUs (AMD EPYC, Intel Xeon).", "rev-vdW-DF2 single point on a slab in our DFT code, with a search for lower electronic states, 4 runs (92 to 94 atoms): 23 to 333 s each on 16 vCPUs (AMD EPYC).", "a search for a fragment's poses with the learned potential PET-MAD (86 atoms): 153 s on 16 vCPUs (AMD EPYC).", "a search for a fragment's poses among spectators with the learned potential PET-MAD (94 atoms): 730 s on 16 vCPUs (Intel Xeon).", "a search for spectators' places around a held fragment with the learned potential PET-MAD (94 atoms): 213 s on 16 vCPUs (AMD EPYC).", "r²SCAN+rVV10 single point on a slab in our DFT code, with a search for lower electronic states, 2 runs (92 to 94 atoms): 161 to 268 s each on 16 vCPUs (AMD EPYC, Intel Xeon).", "optB88-vdW single point on a slab in our DFT code, with a search for lower electronic states, 2 runs (92 to 94 atoms): 73 to 215 s each on 16 vCPUs (Intel Xeon).", "RPBE single point on a slab in our DFT code, with a search for lower electronic states, 2 runs (92 to 94 atoms): 49 to 59 s each on 16 vCPUs (AMD EPYC, Intel Xeon).", "rev-vdW-DF2 force constants of an adsorbate by finite differences in our DFT code (94 atoms): 189 s on 16 vCPUs (AMD EPYC)."]}